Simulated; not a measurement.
{"formula": "GdB12", "space_group": "Fm-3m", "property": "orbital make-up of the electronic states", "method": {"name": "r²SCAN, with Löwdin's projections of the states", "program": "our DFT code", "known_error": "In our tests on 61 crystals, our DFT code and VASP agreed within 0.05 eV on a centre and 1 point on a share nine times in ten, but another choice of orbitals often changes a share by 10 to 60% of itself, and typically moves a centre by 0.1 eV, or by 0.3 for an early metal's d and 0.7 for a metal's p."}, "notes": ["Our DFT code projects the states on free atoms' orbitals, made orthogonal by Löwdin's method, and our own script averages over energy, so counts and shares are approximate.", "A shell's centre is the mean energy of the middle 80% of its filled states, over all its element's atoms, and its marks are the means around their 10% and 90% points. Its count includes its share of the bonds, so a formally empty shell has one too.", "r²SCAN puts Gd's filled 4f states about 3 eV too high, and its empty ones too low.", "Energies are from the Fermi level, and states are counted down to −12 eV, or −17 for Gd 5d and B 2p. A shell may have gaps between its marks, so its centre is a mean and needn't be a level. Weight in a distant band can pull a mark far out, and the centre too.", "Densities of states are of both spins, and are converged to about 5%, except beside narrow peaks and in dips. Those at the Fermi level are averaged over about 0.1 eV, so beside a steep edge they take in its tail.", "The rest of the states lies in shells that aren't named, such as most elements' outer s, or in no orbital, as between the atoms. Most metals' empty p shells aren't projected on, so their neighbours' counts and shares take in part of that weight.", "The d shell of Gd is wide enough to take in part of the neighbours' states, so its weight in the filled states and at the Fermi level can be too high.", "These states are calculated without spin–orbit coupling, which would split Gd 4f.", "The remaining notes are on the crystal's structure and ground state.", "r²SCAN can choose the wrong magnetic order in a metal."], "values": {"filled_shells": {"Gd 5d": {"electrons_per_atom": 2.0, "centre_eV": -4.63, "lower_mark_eV": -10.8, "upper_mark_eV": -1.1}, "Gd 4f": {"electrons_per_atom": 7.1, "centre_eV": -4.47, "lower_mark_eV": -4.7, "upper_mark_eV": -4.2}, "B 2p": {"electrons_per_atom": 2.3, "centre_eV": -4.96, "lower_mark_eV": -10.8, "upper_mark_eV": -1.7}}, "states_at_the_fermi_level_per_eV_per_atom": 0.078, "mean_states_per_eV_per_atom_in_ranges_from_the_fermi_level": {"−1.5 to 0 eV": 0.12, "−0.3 to 0 eV": 0.081, "0 to 0.3 eV": 0.071, "0 to 1.5 eV": 0.1}, "shares_at_the_fermi_level_percent": {"B 2p": 71, "Gd 5d": 21, "Gd 4f": 4, "the rest": 4}, "states_at_the_fermi_level_per_eV_per_atom_of_its_element": {"Gd 5d": 0.21, "Gd 4f": 0.045, "B 2p": 0.06}}, "structure": {"cell": {"a": 7.509}, "sites": [["Gd", "4a", 0, 0, 0], ["B", "48i", 0.5, 0.1688, 0.1688]], "relaxed_in": "r²SCAN", "starting_structure": "a calculated one from the Materials Project"}, "ground_state": {"method": "r²SCAN", "program": "our DFT code", "energy_above_hull_meV_per_atom": 14, "magnetic_order": "antiferromagnetic"}, "notes_on_the_results": {"notes": ["Within 1.5 eV of the Fermi level the density of states, per eV and atom and averaged over about 0.1 eV, is highest (0.28) at the lower end of that range. Within 1.5 eV of the Fermi level it is lowest (0.056) at −0.75 eV."]}, "run_times": {"this_property": ["Our DFT code, r²SCAN single point with density of states (26 atoms, 8×8×8 k-mesh, 15×15×15 k-mesh for the density of states, spin-polarised): 53 s on 16 vCPUs (AMD EPYC)."]}}